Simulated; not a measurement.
{"formula": "LiCrP2O7", "space_group": "C2", "property": "refractive index and optical absorption", "method": {"name": "r²SCAN+U by independent particles, moved to HSE06's gap, without excitons, local fields, phonons or spin–orbit coupling", "program": "dft", "known_error": "We have no test on magnets, and in our tests on 54 other crystals with direct gaps over 1.2 eV, it missed the refractive index measured below the gap by 3% on average."}, "notes": ["In a magnet one shift for all transitions is crude, and those within an ion's own shell, which colour many such crystals, are missing.", "The onsets share the error of HSE06's gap. In our tests on 44 magnetic insulators of 3d metals, HSE06 missed the measured gap, mostly an edge of absorption, by 0.7 eV on average, and was usually too wide.", "The remaining notes are on the crystal's structure and ground state.", "In our tests on oxides, the gap in r²SCAN with a U missed measured ones by 0.5 eV on average, and was about as often too wide as too narrow.", "r²SCAN+U can choose the wrong magnetic order, or give one to a crystal that really has none."], "structure": {"cell": {"a": 6.48, "b": 8.047, "c": 4.469, "beta": 103.49}, "sites": [["Li", "2a", 0, 0, 0], ["Cr", "2a", 0, 0.3723, 0], ["P", "4c", 0.208, 0.7122, 0.4105], ["O", "2b", 0, 0.7835, 0.5], ["O", "4c", 0.1277, 0.1941, 0.2842], ["O", "4c", 0.1666, 0.5453, 0.2575], ["O", "4c", 0.2476, 0.3496, 0.8023]], "relaxed_in": "r²SCAN+U (U = 1 eV on Cr)", "starting_structure": "a calculated one from the Materials Project"}, "values": {"refractive_index_at_long_wavelengths": 1.72, "electronic_permittivity": 2.97, "refractive_index_at_589_nm": 1.74, "refractive_index_at_589_nm_by_polarisation": {"at 18° from a": 1.73, "at 31° from c": 1.75, "along b": 1.76}, "birefringence_at_long_wavelengths": 0.03, "birefringence_at_589_nm": 0.031, "abbe_number": 53, "onset_of_direct_absorption_at_1_per_μm_eV": 5.1, "onset_above_band_gap_eV": 0.03, "onset_of_direct_absorption_at_10_per_μm_eV": 6.17, "direct_absorption_at_589_nm_per_μm": 0, "efficiency_of_an_ideal_solar_cell_0.5_μm_thick_by_direct_absorption_percent": 0.0}, "ground_state": {"method": "r²SCAN+U", "program": "dft", "energy_above_hull_meV_per_atom": 0, "magnetic_order": "antiferromagnetic"}, "notes_on_the_results": {"notes": ["Every transition is moved up by 1.57 eV, which makes the least direct gap 5.07 eV, as in HSE06. That is also its band gap.", "The transition across r²SCAN+U's least direct gap is weak: its Kane energy 2|p|²/m is 0.05 eV, as a mean over polarisations. No transition at that point up to 3.0 eV higher has a mean Kane energy of 1 eV.", "Some polarisation reaches 1 per μm at 5.07 eV, and at 5.17 eV all of them do, a spread of 0.09 eV. The first polarisation lies at 39° from c and the last at 37° from a, 79° apart.", "Up to 12 eV, the mean ε₂, smoothed by 0.1 eV, has peaks of 0.37 at 5.4 eV, 1.3 at 6.4 eV, 2.1 at 8.1 eV and 1.6 at 9.4 eV."]}, "run_times": {"this_property": ["HSE06 single point with band energies (22 atoms, 3×3×3 k-mesh, bands at 9 k-points, spin-polarised): 30 s on 16 vCPUs (AMD EPYC).", "r²SCAN+U single point with independent-particle optics (22 atoms, 192 k-points, 48-point k-mesh for the optics, 134 bands, k·p interpolation between the k-points, spin-polarised): 1.7 min on 16 vCPUs (Intel Xeon).", "r²SCAN+U single point with independent-particle optics (22 atoms, 192 k-points, 1 k-point for the optics, 42 empty bands, spin-polarised): 66 s on 16 vCPUs (Intel Xeon).", "Together these used 53 vCPU-minutes."]}}